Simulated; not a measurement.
{"formula": "La2CoGa7", "space_group": "P-4m2", "property": "Bader charges", "method": {"name": "r²SCAN, with Bader's analysis of the density", "program": "our DFT code", "known_error": "In our tests on over 100 crystals, our DFT code's and VASP's mean charges of an element differed by 0.01 e in the median, and by about 0.3 e at most, in perchlorates, where our DFT code's match a calculation with all the electrons."}, "notes": ["Sites are numbered by element in the order of the structure's list, and are given only where an element's atoms differ by 0.05 e or more.", "A Bader charge is not an oxidation state: in a salt it's usually smaller, and in an alloy it also counts how the atoms share the space.", "Our own script averages the atoms' charges, and gives any maximum of the density on a bond between two like atoms of a non-metal or metalloid to those atoms.", "Electrons between the atoms, as in an electride, count as an atom's unless the density has a maximum there.", "The remaining notes are on the crystal's structure and ground state.", "r²SCAN puts the magnetic metals Cr, Fe and Co too low in energy beside many of their compounds, so one that has been made can seem unstable, most of all where that element is among its competing phases.", "A non-collinear magnetic order, of which none was calculated, may be lower.", "r²SCAN can give a metal moments that are too large, or that the real one lacks, and can choose the wrong order."], "caution": "The crystal's structure or ground state is in some doubt; see the notes after the results.", "values": {"mean_charges_e": {"La": 1.45, "Co": -0.29, "Ga": -0.37}, "charges_of_unlike_sites_e": {"Ga1": -0.28, "Ga2": -0.25, "Ga3": -0.24, "Ga4": -0.46, "Ga5": -0.45}, "mean_basin_volumes_Å3": {"La": 22.8, "Co": 17.0, "Ga": 19.0}}, "structure": {"cell": {"a": 4.315, "c": 10.518}, "sites": [["La", "2g", 0, 0.5, 0.2456], ["Co", "1a", 0, 0, 0], ["Ga", "1b", 0.5, 0.5, 0], ["Ga", "1c", 0.5, 0.5, 0.5], ["Ga", "1d", 0, 0, 0.5], ["Ga", "2g", 0, 0.5, 0.6357], ["Ga", "2g", 0, 0.5, 0.8739]], "relaxed_in": "r²SCAN", "starting_structure": "a calculated one from the Materials Project"}, "ground_state": {"method": "r²SCAN", "program": "our DFT code", "energy_above_hull_meV_per_atom": 46, "magnetic_order": "antiferromagnetic"}, "notes_on_the_results": {"notes": ["The remaining notes are on the crystal's structure and ground state.", "In its magnetic order, a distortion shifts atoms by up to 0.03 Å, which is averaged out in the structure that is given."]}, "run_times": {"this_property": ["Our DFT code, r²SCAN single point with Bader charges (40 atoms, 216 k-points, spin-polarised): 22 min on 16 vCPUs (AMD EPYC)."]}}